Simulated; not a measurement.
{"material": "amorphous Sc₀.₉B₀.₁O₁.₅ on 4H-SiC", "family": "amorphous insulators on GaN and silicon carbide", "design": {"channel": "4H-SiC", "host": "Sc", "guest": "B", "share": 0.1, "nitrogen": 0}, "what": "band alignment of amorphous Sc₀.₉B₀.₁O₁.₅ on 4H-SiC(0001)", "method": "The line-up is the mean of 10 stacks in r²SCAN, and the insulator's edges are the median of 6 vibrating cells in dielectric-dependent PBE0. All were quenched with the learned potential PET-MAD. The channel's edges are HSE06's, with spin–orbit coupling. The code is our DFT code, but for the channel's lattice and spin–orbit shift and the permittivity, which are VASP's. The interfaces are abrupt, with no interlayer. A stack has a gap if r²SCAN gives it over 0.3 eV at its one k-point. The others are averaged in, and the barriers are unsound if they are the majority. VASP is version 6.6.1, in our patched build r9 for the channel, and our patched build r10 for the permittivity. Stacks and cells of the glass are tested by their structures, with limits of our own, and those that fail are left out of the means. A stack fails if no chain of bonds leads through its insulator, if it holds a molecule of N₂, or if it partly crystallised. A cell of the glass fails for either of the last two reasons, and also counts as partly crystallised if neighbouring cations' bond-order vectors q₆ overlap by over 0.5 on average. One with a bond between two anions is also run in r²SCAN on 2×2×2 k-points, and fails unless it has a gap of at least 0.5 eV there. Any that fail several tests are counted under only one. The method's own check against measurements was made without these tests. In 2 of the 6 cells of the glass that count, the conduction edge passes over a different number of empty levels in the snapshot than at rest, so its shift with the vibrations is partly a change of level. PET-MAD gives forces in two ways, as the gradient of its energy and by a quicker direct prediction, which needn't agree with it. The glass alone was quenched with the gradient. The stacks, and the glasses in the method's own check against measurements, were quenched with the direct forces. On average, the middles of the stacks' films are 94% as dense as the glass. The optical permittivity is from r²SCAN in VASP.", "check_against_measurements": {"summary": "Barriers for holes were compared with 18 photoemission values from three groups, mostly of simple oxides on GaN. A change of insulator within one group's values was 0.63 eV off, against 1.03 eV for predicting no change, but among the metal oxides alone it was hardly better than predicting no change. Barriers for electrons failed the same check (1.6 eV off, no better than no change), and oxynitrides, the interface's own dipole and the other properties are unchecked.", "properties": {"barrier for holes": {"bar": "missed, with an error in a change of 0.63 eV, where 0.5 was allowed and predicting no change gives 1.03", "least_change_taken_as_resolved": "0.65 eV"}}, "failed": {"barrier for electrons": "an error in a change of 1.63 eV, against a bar of 0.50 and 1.60 for predicting no change"}}, "known_limit": "Against 12 measured cases on GaN and SiC, ten of this method's conduction edges were within about 0.8 eV, as often high as low. MgO's was about 3 eV too low, and that of an oxide of Al and Ti 1.5 eV too high. So a change in the barrier for electrons between insulators was no better than predicting none.", "caveats": ["By our own rule, a cell is partly crystallised if its cations' strongest Bragg peak is over half a perfect crystal's. Glassy ones have 0.15 to 0.4 of it, and some lie between.", "The hybrid's gaps of these glasses can miss those of real films by about 2 eV either way. Silica's is 9.9 eV against a measured 8.9 (Afanas'ev and Stesmans, 2000), and MgO's barriers on GaN are 2.3 eV for holes and 0.1 for electrons, against a measured 1.2 and 2.8 (Supardan and colleagues, 2019)."], "percent_of_stacks_with_a_gap": 100.0, "channel_gap_ev": 3.137, "values": {"electron_barrier_ev": 0.736, "hole_barrier_ev": 2.221, "insulator_gap_ev": 6.094, "density_g_cm3": 3.549, "optical_permittivity": 4.021}, "standard_errors_of_sampling": {"electron_barrier_ev": 0.115, "hole_barrier_ev": 0.104, "insulator_gap_ev": 0.04, "density_g_cm3": 0.033, "optical_permittivity": 0.039}, "tests_of_the_structures": {"stacks": {"calculated": 10, "passed": 10}, "cells_of_the_glass": {"calculated": 6, "passed": 6}}, "definitions": "The barrier for holes is the channel's valence edge less the insulator's, and that for electrons is the insulator's conduction edge less the channel's. By our own rule, the glass's valence edge passes over one filled level for every 20 anions, which in oxides usually puts it 0.2 to 0.7 eV under the highest, and with nitrogen can put it further. Its conduction edge passes over up to as many empty levels that are spread over fewer than ten atoms.", "run_times": ["r²SCAN and HSE06 on the channel's crystal in our DFT code (8 atoms): 8 s on 16 vCPUs (Intel Xeon).", "melt and quench of the insulator on the channel with PET-MAD, 10 runs (280 atoms): 697 to 3,211 s each on 16 vCPUs (AMD EPYC, Intel Xeon).", "r²SCAN relaxation of the stack in our DFT code, 10 runs (376 atoms): 186 to 417 s each on 16 vCPUs (Intel Xeon).", "melt, quench and vibrations of the glass with PET-MAD, on its energy's gradient, 6 runs (105 atoms): 2,030 to 2,257 s each on 4 vCPUs (Intel Xeon).", "r²SCAN relaxation of the glass in our DFT code, 6 runs (105 atoms): 123 to 347 s each on 16 vCPUs (AMD EPYC).", "levels of the glass in our DFT code, once with HSE06 and twice with dielectric-dependent PBE0, 6 runs (105 atoms): 211 to 444 s each on 16 vCPUs (AMD EPYC, Intel Xeon)."]}